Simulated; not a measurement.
{"formula": "Y2Mo4O15", "space_group": "P2_1/c", "property": "Seebeck coefficient against doping and temperature", "of": {"carriers": "holes"}, "method": {"name": "Boltzmann equation at a constant relaxation time, on r²SCAN's bands with spin–orbit coupling", "program": "The DFT code and BoltzTraP2 26.3.1", "known_error": "In our only tests with gaps over 1 eV in r²SCAN, on three oxides and TiCoSb, whose gaps reach 2.2 eV, it fell short of all 14 measured coefficients, typically by a third. Our checks add no k-points between the lines that a note describes, so a value can occasionally be off by several times what they show, above all where many bands cross near an edge, as in a supercell."}, "notes": ["Each mass is that of one parabolic band with as many holes and the same conductivity or Seebeck coefficient.", "The values without an axis are for grains of all orientations side by side. In so low a symmetry the axes are the conductivity's principal ones, which are found anew at each doping and temperature.", "While one sign of carrier conducts, the coefficient depends on how the relaxation time changes with energy, and not on its length. The second set of values has scattering in proportion to the density of states, which in doped crystals missed measurements by more, nearly always falling short, and sometimes had the wrong sign.", "Doping only moves the Fermi level in the static crystal's bands, which is crude at 10²¹ per cm³. Phonon drag and polarons are left out, and whether the crystal can be so doped or so heated isn't calculated.", "The remaining notes are on the crystal's structure and ground state.", "In a wide-gap oxide of Ti, V, Nb, Ta, Mo or W, the gap in r²SCAN is typically 0 to 15% below the measured edge of absorption, by our tests."], "caution": "Some of these results are doubtful; see the notes after them.", "structure": {"cell": {"a": 6.818, "b": 9.605, "c": 10.587, "beta": 105.27}, "sites": [["Y", "4e", 0.2892, 0.0231, 0.7246], ["Mo", "4e", 0.1196, 0.0962, 0.1551], ["Mo", "4e", 0.4195, 0.7435, 0.9893], ["O", "2a", 0, 0, 0], ["O", "4e", 0.0523, 0.0292, 0.2914], ["O", "4e", 0.1108, 0.2227, 0.6461], ["O", "4e", 0.2557, 0.6352, 0.3843], ["O", "4e", 0.2814, 0.6529, 0.0821], ["O", "4e", 0.3767, 0.0567, 0.1812], ["O", "4e", 0.3802, 0.168, 0.9006], ["O", "4e", 0.4791, 0.1266, 0.6039]], "relaxed_in": "r²SCAN", "starting_structure": "a measured one from the Crystallography Open Database"}, "values": {"net_doping_per_cm3": [1e+18, 1e+19, 1e+20, 1e+21], "seebeck_coefficient_microvolt_per_K": {"300 K": [745, 547, 349, 152], "600 K": [815, 616, 418, 222], "900 K": [856, 658, 460, 263]}, "seebeck_coefficient_with_scattering_by_density_of_states_microvolt_per_K": {"300 K": [711, 512, 314, 116], "600 K": [786, 587, 389, 193], "900 K": [835, 637, 438, 242]}, "seebeck_coefficient_by_axis_microvolt_per_K": {"best conducting": {"300 K": [746, 548, 350, 151], "600 K": [810, 611, 413, 216], "900 K": [850, 651, 453, 256]}, "second": {"300 K": [737, 539, 341, 147], "600 K": [811, 613, 415, 219], "900 K": [855, 656, 458, 261]}, "third": {"300 K": [null, null, null, null], "600 K": [null, null, null, null], "900 K": [null, null, null, null]}}, "conductivity_over_relaxation_time_1e18_per_ohm_m_s": {"300 K": [0.0023, 0.023, 0.23, 1.9], "600 K": [0.0013, 0.013, 0.13, 1.2], "900 K": [0.00089, 0.0089, 0.088, 0.83]}, "conductivity_over_relaxation_time_by_axis_1e18_per_ohm_m_s": {"best conducting": {"300 K": [0.0043, 0.043, 0.42, 3.6], "600 K": [0.0023, 0.023, 0.23, 2.1], "900 K": [0.0016, 0.016, 0.15, 1.4]}, "second": {"300 K": [0.0021, 0.021, 0.2, 1.7], "600 K": [0.0011, 0.011, 0.11, 0.98], "900 K": [0.00075, 0.0075, 0.075, 0.7]}, "third": {"300 K": [null, null, null, null], "600 K": [null, null, null, null], "900 K": [null, null, null, null]}}, "fermi_level_below_the_valence_band_top_eV": {"300 K": [-0.18, -0.12, -0.06, 0.01], "600 K": [-0.41, -0.29, -0.17, -0.05], "900 K": [-0.66, -0.48, -0.3, -0.12]}, "conductivity_mass_in_electron_masses": {"300 K": [12, 12, 12, 14], "600 K": [22, 22, 22, 24], "900 K": [32, 32, 32, 34]}, "seebeck_mass_in_electron_masses": {"300 K": [7.0, 7.0, 7.0, 6.2], "600 K": [6.0, 6.0, 6.0, 5.8], "900 K": [5.5, 5.5, 5.5, 5.4]}, "highest_power_factor_over_relaxation_time_1e10_W_per_m_K2_s": {"300 K": 4.8, "600 K": 5.7, "900 K": 5.8}, "doping_at_that_power_factor_per_cm3": {"300 K": 6e+20, "600 K": 1e+21, "900 K": 1e+21}, "seebeck_coefficient_at_that_power_factor_microvolt_per_K": {"300 K": 191, "600 K": 222, "900 K": 263}, "gap_of_these_bands_eV": 3.76}, "ground_state": {"method": "r²SCAN", "program": "dft", "energy_above_hull_meV_per_atom": 0, "magnetic_order": "none"}, "notes_on_the_results": {"notes": ["The holes are so heavy that they may hop rather than move in bands, which the calculation assumes.", "The bands have a gap of 3.76 eV, against a gap of 3.76 eV without spin–orbit coupling.", "Within 0.3 eV of their top, the valence bands have maxima at the zone-boundary point k = (0.5, 0, 0) (one valley), at the zone-boundary point k = (0.5, 0, −0.5) (one valley, 0.01 eV lower), at the zone-boundary point k = (0, 0.5, 0) (one valley, 0.06 eV lower), at a point near k = (0.25, 0, 0.08) (2 valleys, 0.09 eV lower) and further off at other points. Here k is in the reciprocal axes of the conventional cell. Valleys with a barrier of under 15 meV between them count as one. Where two bands cross, the interpolation can make the crossing look like a valley.", "The sums count the calculated bands' states within 1.2 eV of the band edges, with BoltzTraP2's limit on the Fermi function's argument (fd._FD_XMAX) set to 60. For the second set, our script finds the mean squared velocity at each energy in bins of 0.005 meV, on up to eight randomly shifted k-meshes.", "BoltzTraP2 interpolated the bands from 117 k-points that symmetry leaves distinct, and misses further points near the edges by about 4 meV. The crystal's lattice planes lie up to 10.2 Å apart, so each k-point near a band edge was put on a line of 12 across the zone, at right angles to those planes. As a check, the sums were repeated with lines of half as many, and with a Fourier series that is smoother from one line to the next, each time with other random shifts. That changes the given tables of Seebeck coefficients and conductivities by 3% or less, with a coefficient's size taken as at least 86 μV/K and at most 500. Any that it changes by over 5%, or doesn't give, is null, as is an axis's coefficient wherever its conductivity is. So is any mass or power factor that rests on one, or itself changes by over 10%, or whose best doping isn't settled.", "The highest power factor is sought among the dopings of 10¹⁷ to 10²¹ per cm³ that give the coefficient the carriers' own sign, and leave the Fermi level within 0.5 eV of the gap. At 600 and 900 K it is still rising at one of those limits."]}, "run_times": {"this_property": ["r²SCAN+SOC single point with band energies, 2 runs (42 atoms, 20 k-points): 80 s (bands at 24 k-points) and 92 s (bands at 41 k-points) on 16 vCPUs (AMD EPYC).", "r²SCAN+SOC single point with band energies (42 atoms, 20 k-points, bands at 94 k-points): 5.9 min on 16 vCPUs (Intel Xeon).", "BoltzTraP2, band interpolation and Boltzmann transport, 3 runs (42 atoms, 46 bands): from 61 s (60 irreducible k-points) to 69 s (117 irreducible k-points) on 4 vCPUs (AMD EPYC), summing to 3.2 min.", "BoltzTraP2, band interpolation and search for valleys (42 atoms, 46 bands, 29 irreducible k-points): 4 s on 4 vCPUs (AMD EPYC).", "Together these used 2.6 vCPU-hours."]}}